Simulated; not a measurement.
{"formula": "ErPO4", "space_group": "I4_1/amd", "property": "formation and cohesive energy", "units": {"formation energy": "eV per atom"}, "notes": ["The measured volume is a single paper's, mostly at room temperature, and other papers' can differ from it by 1 or 2%.", "These energies are for 0 K, without zero-point motion, and without spin–orbit coupling unless their method names it.", "The starting structure is a measured one from the Crystallography Open Database, with 12 atoms in the primitive cell.", "Our PAW files hold the 4f electrons of Er in the core, as those of a trivalent ion, so its 4f moments and levels are left out unless a method treats that shell by name.", "A method without structure_from relaxed the crystal itself. Its time sums all of its runs on this crystal, with any search of magnetic orders. A method with structure_from starts from that ground state, whose runs its time leaves out, and so does one with relaxed_again_from, which then relaxes the crystal by its own method. Runs on elements and free atoms, which many crystals share, are mostly left out too. Machines differ, so like runs' times can differ severalfold. K-points are counted before symmetry."], "calculated": {"the local density approximation": [{"method": "LDA", "program": "our DFT code", "notes": ["Its PAW files were made for PBE, and in tests two programs' LDA formation energies typically differed by 0.01 eV per atom, and by 0.02 in oxides."], "values": {"formation energy": -3.438}, "volume_above_measured_percent": -4.4, "vCPU_hours": 0.044, "longest_run": "Our DFT code, LDA relaxation (12 atoms, 4×4×4 k-mesh, 7 steps): 17 s on 4 vCPUs (Intel Xeon)"}], "GGAs": [{"method": "BLYP", "program": "our DFT code", "values": {"formation energy": -3.071}, "volume_above_measured_percent": 4.7, "vCPU_hours": 0.059, "longest_run": "Our DFT code, BLYP relaxation (12 atoms, 4×4×4 k-mesh, 7 steps): 22 s on 4 vCPUs (Intel Xeon)"}, {"method": "PBE", "program": "our DFT code", "values": {"formation energy": -3.029}, "volume_above_measured_percent": 2.2, "vCPU_hours": 0.048, "longest_run": "Our DFT code, PBE relaxation (12 atoms, 4×4×4 k-mesh, 7 steps): 15 s on 4 vCPUs (Intel Xeon)"}, {"method": "PBEsol", "program": "our DFT code", "values": {"formation energy": -3.145}, "volume_above_measured_percent": -1.3, "vCPU_hours": 0.046, "longest_run": "Our DFT code, PBEsol relaxation (12 atoms, 4×4×4 k-mesh, 6 steps): 19 s on 4 vCPUs (Intel Xeon)"}, {"method": "revPBE", "program": "our DFT code", "values": {"formation energy": -2.859}, "volume_above_measured_percent": 4.6, "vCPU_hours": 0.059, "longest_run": "Our DFT code, revPBE relaxation (12 atoms, 4×4×4 k-mesh, 7 steps): 22 s on 4 vCPUs (Intel Xeon)"}, {"method": "RPBE", "program": "our DFT code", "values": {"formation energy": -2.844}, "volume_above_measured_percent": 5.5, "vCPU_hours": 0.058, "longest_run": "Our DFT code, RPBE relaxation (12 atoms, 4×4×4 k-mesh, 7 steps): 20 s on 4 vCPUs (Intel Xeon)"}], "GGAs with dispersion forces": [{"method": "BEEF-vdW", "program": "VASP 6.6.1", "values": {"formation energy": -3.044}, "volume_above_measured_percent": 2.9}, {"method": "optB86b-vdW", "program": "VASP 6.6.1", "values": {"formation energy": -3.203}, "volume_above_measured_percent": 0.0}, {"method": "optB88-vdW", "program": "VASP 6.6.1", "values": {"formation energy": -3.254}, "volume_above_measured_percent": 0.7}, {"method": "PBE+D3", "program": "our DFT code", "values": {"formation energy": -3.105}, "volume_above_measured_percent": 0.2, "vCPU_hours": 0.041, "longest_run": "Our DFT code, PBE+D3 relaxation (12 atoms, 4×4×4 k-mesh, 6 steps): 12 s on 4 vCPUs (Intel Xeon)"}, {"method": "rev-vdW-DF2", "program": "VASP 6.6.1", "values": {"formation energy": -3.187}, "volume_above_measured_percent": 0.1}, {"method": "revPBE+D3", "program": "our DFT code", "values": {"formation energy": -3.01}, "volume_above_measured_percent": 0.3, "vCPU_hours": 0.047, "longest_run": "Our DFT code, revPBE+D3 relaxation (12 atoms, 4×4×4 k-mesh, 5 steps): 15 s on 4 vCPUs (Intel Xeon)"}, {"method": "rVV10", "program": "VASP 6.6.1", "values": {"formation energy": -3.165}, "volume_above_measured_percent": 2.4}, {"method": "vdW-DF-cx", "program": "VASP 6.6.1", "values": {"formation energy": -3.159}, "volume_above_measured_percent": -0.7}, {"method": "vdW-DF2", "program": "VASP 6.6.1", "values": {"formation energy": -3.193}, "volume_above_measured_percent": 5.7}, {"method": "vdW-DF3-opt2", "program": "VASP 6.6.1", "values": {"formation energy": -3.225}, "volume_above_measured_percent": -0.3}], "meta-GGAs": [{"method": "LAK", "program": "VASP 6.6.1", "values": {"formation energy": -3.324}, "volume_above_measured_percent": 0.5, "notes_on_the_results": {"notes": ["Its formation energy is from hcp Er (space group P6_3/mmc, with weak ferromagnetic 5d moments in LAK), black P (space group Cmce; measured enthalpies usually start from red P or else from white P, which lies higher) and O₂ molecules."]}}, {"method": "MS2", "program": "VASP 6.6.1", "values": {"formation energy": -3.127}, "volume_above_measured_percent": -1.5}, {"method": "revTPSS", "program": "VASP 6.6.1", "notes": ["In our tests this functional took one or more elements, which it isn't run on, to energies that seem too low by over 0.1 eV per atom. A compound could do the same."], "values": {"formation energy": -3.076}, "volume_above_measured_percent": 0.2}, {"method": "r²SCAN", "program": "our DFT code", "values": {}, "volume_above_measured_percent": -0.9, "vCPU_hours": 0.047, "longest_run": "Our DFT code, r²SCAN relaxation (12 atoms, 4×4×4 k-mesh, 6 steps): 11 s on 4 vCPUs (Intel Xeon)", "notes_on_the_results": {"notes": ["Its formation energy is from hcp Er (space group P6_3/mmc; taken without spin, though weak 5d moments would lower it by about 20 meV per atom), black P (space group Cmce; measured enthalpies usually start from red P or else from white P, which lies higher) and O₂ molecules."]}}, {"method": "r²SCAN+D3", "program": "our DFT code", "values": {"formation energy": -3.374}, "volume_above_measured_percent": -1.7, "vCPU_hours": 0.05, "longest_run": "Our DFT code, r²SCAN+D3 single point with band energies (12 atoms, 4×4×4 k-mesh, bands at 50 k-points): 12 s on 4 vCPUs (Intel Xeon)", "notes_on_the_results": {"notes": ["Its formation energy is from hcp Er (space group P6_3/mmc, with weak ferromagnetic 5d moments in r²SCAN+D3), black P (space group Cmce; measured enthalpies usually start from red P or else from white P, which lies higher) and O₂ molecules."]}}, {"method": "r²SCAN+D4", "program": "our DFT code", "values": {}, "volume_above_measured_percent": -1.6, "vCPU_hours": 0.047, "longest_run": "Our DFT code, r²SCAN+D4 single point with band energies (12 atoms, 4×4×4 k-mesh, bands at 50 k-points): 12 s on 4 vCPUs (Intel Xeon)", "notes_on_the_results": {"notes": ["Its formation energy is from hcp Er (space group P6_3/mmc; taken without spin, though weak 5d moments would lower it by about 20 meV per atom), black P (space group Cmce; measured enthalpies usually start from red P or else from white P, which lies higher) and O₂ molecules."]}}, {"method": "r²SCAN+rVV10", "program": "our DFT code", "values": {}, "volume_above_measured_percent": -1.8, "vCPU_hours": 0.056, "longest_run": "Our DFT code, r²SCAN+rVV10 relaxation (12 atoms, 4×4×4 k-mesh, 5 steps): 14 s on 4 vCPUs (Intel Xeon)", "notes_on_the_results": {"notes": ["Its formation energy is from hcp Er (space group P6_3/mmc; taken without spin, though weak 5d moments would lower it by about 20 meV per atom), black P (space group Cmce; measured enthalpies usually start from red P or else from white P, which lies higher) and O₂ molecules."]}}, {"method": "SCAN", "program": "VASP 6.6.1", "values": {"formation energy": -3.339}, "volume_above_measured_percent": -2.0, "notes_on_the_results": {"notes": ["Its formation energy is from hcp Er (space group P6_3/mmc, with weak ferromagnetic 5d moments in SCAN), black P (space group Cmce; measured enthalpies usually start from red P or else from white P, which lies higher) and O₂ molecules."]}}], "hybrid functionals": [{"method": "B3LYP", "program": "our DFT code", "values": {}, "volume_above_measured_percent": 1.7, "vCPU_hours": 0.39, "longest_run": "Our DFT code, B3LYP relaxation (12 atoms, 3×3×3 k-mesh, 6 steps): 54 s on 16 vCPUs (Intel Xeon)"}, {"method": "HSE06", "program": "our DFT code", "values": {}, "volume_above_measured_percent": -0.5, "vCPU_hours": 0.31, "longest_run": "Our DFT code, HSE06 relaxation (12 atoms, 3×3×3 k-mesh, 5 steps): 45 s on 16 vCPUs (Intel Xeon)"}, {"method": "HSE06+D3", "program": "our DFT code", "values": {"formation energy": -3.277}, "volume_above_measured_percent": -2.6, "vCPU_hours": 0.25, "longest_run": "Our DFT code, HSE06+D3 relaxation (12 atoms, 3×3×3 k-mesh, 5 steps): 30 s on 16 vCPUs (AMD EPYC)", "notes_on_the_results": {"notes": ["Its formation energy is from hcp Er (space group P6_3/mmc, with weak ferromagnetic 5d moments in HSE06+D3), black P (space group Cmce; measured enthalpies usually start from red P or else from white P, which lies higher) and O₂ molecules."]}}, {"method": "HSEsol", "program": "our DFT code", "values": {}, "volume_above_measured_percent": -2.9, "vCPU_hours": 0.32, "longest_run": "Our DFT code, HSEsol relaxation (12 atoms, 3×3×3 k-mesh, 5 steps): 43 s on 16 vCPUs (Intel Xeon)"}, {"method": "PBE0", "program": "our DFT code", "values": {}, "volume_above_measured_percent": -0.5, "vCPU_hours": 0.48, "longest_run": "Our DFT code, PBE0 relaxation (12 atoms, 3×3×3 k-mesh, 5 steps): 81 s on 16 vCPUs (Intel Xeon)"}, {"method": "r²SCAN0", "program": "our DFT code", "values": {}, "volume_above_measured_percent": -2.2, "vCPU_hours": 0.33, "longest_run": "Our DFT code, r²SCAN0 relaxation (12 atoms, 3×3×3 k-mesh, 6 steps): 49 s on 16 vCPUs (AMD EPYC)"}, {"method": "r²SCANh", "program": "our DFT code", "values": {}, "volume_above_measured_percent": -1.5, "vCPU_hours": 0.29, "longest_run": "Our DFT code, r²SCANh relaxation (12 atoms, 3×3×3 k-mesh, 4 steps): 33 s on 16 vCPUs (Intel Xeon)"}]}, "without_a_value": [{"methods": ["AM05 in VASP"], "why": "It ran, and gave no value of this that we count. Its report says: Elemental O couldn't be calculated in AM05, so there is no formation energy."}, {"methods": ["r²SCAN-L in VASP"], "why": "Our set-up doesn't run it."}, {"methods": ["OFR2 in VASP"], "why": "Our set-up doesn't run it."}], "notes_on_the_results": {"notes_on_several_methods": [{"methods": ["LDA", "BLYP", "PBE", "PBEsol", "revPBE", "RPBE", "BEEF-vdW", "optB86b-vdW", "optB88-vdW", "PBE+D3", "rev-vdW-DF2", "revPBE+D3", "rVV10", "vdW-DF-cx", "vdW-DF2", "vdW-DF3-opt2", "MS2", "revTPSS", "B3LYP", "HSE06", "HSEsol", "PBE0", "r²SCAN0", "r²SCANh"], "note": "Its formation energy is from hcp Er (space group P6_3/mmc), black P (space group Cmce; measured enthalpies usually start from red P or else from white P, which lies higher) and O₂ molecules."}]}}